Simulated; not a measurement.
{"formula": "Eu2Ru2O7", "space_group": "Fd-3m", "property": "plasma frequency and Fermi velocity", "method": {"name": "r²SCAN", "program": "The DFT code and BoltzTraP2 26.3.1", "known_error": "In our tests on 28 metals, its plasma frequencies missed the measured ones by 13% in the median and were mostly too high, most of all in the magnets Fe and FeSn, at 1.7 and 2.6 times the measured."}, "notes": ["BoltzTraP2 interpolated the bands from 865 irreducible k-points. The sums over the Fermi surface are at 300 K, without spin–orbit coupling, averaged over magnetic domains. The plasma frequency is Drude's, unscreened. All electrons are taken to have one mean free path λ, which isn't calculated. Correlations that make electrons heavier are left out.", "r²SCAN puts europium's filled 4f states too high, so the real crystal may be a semiconductor, with no Fermi surface.", "These are the figures of the magnetic order that is given, and can change much with that order.", "The remaining notes are on the crystal's structure and ground state.", "r²SCAN can make the volume of a compound of divalent Eu 5% too small. It also binds trivalent Eu too weakly, by about 0.6 eV for each Eu atom beyond its usual error, in our test against measurement.", "r²SCAN can give a metal moments that are too large, or that the real one lacks, and can choose the wrong order."], "caution": "The crystal's structure or ground state is in some doubt; see the notes after the results.", "structure": {"origin_choice": 2, "cell": {"a": 10.291}, "sites": [["Eu", "16c", 0, 0, 0], ["Ru", "16d", 0.5, 0.5, 0.5], ["O", "8a", 0.125, 0.125, 0.125], ["O", "48f", 0.4211, 0.125, 0.125]], "relaxed_in": "r²SCAN", "starting_structure": "a calculated one from the Materials Project"}, "values": {"plasma_frequency_eV": 0.97, "rms_fermi_velocity_1e5_m_per_s": 0.65, "resistivity_times_mean_free_path_1e-16_ohm_m2": 41.4, "spin_polarisation_of_current_percent": 24}, "ground_state": {"method": "r²SCAN", "program": "dft", "energy_above_hull_meV_per_atom": 0, "magnetic_order": "ferrimagnetic", "kind_of_order_is_decided_in_this_method": false}, "notes_on_the_results": {"notes": ["The mean plasma frequency is 0.76 eV for the majority spin and 0.59 eV for the minority spin, which add in squares. In these sums the two spins have 0.88 and 0.18 states per eV and atom, with root-mean-square velocities of 0.56 and 0.96 × 10⁵ m/s. With one relaxation time, the current's spin polarisation is 24%, in favour of the majority spin.", "The remaining notes are on the crystal's structure and ground state.", "Its Eu has a moment of about 6 μB, which marks it as trivalent, or nearly so. The real trivalent ion has no moment in its ground state, since its orbital moment, which is left out here, cancels its spin. r²SCAN also puts its one empty majority-spin 4f level at or just above the Fermi level, which closes any real gap or makes it far too narrow.", "The magnetic order is undecided, since the states that were compared may fill their orbitals differently.", "In its magnetic order, a distortion strains the crystal by up to 0.2% and shifts atoms by up to 0.04 Å, which is averaged out in the structure that is given.", "r²SCAN puts europium's filled 4f states too high, which often closes a gap, and then makes its magnetic order unreliable. In that functional the crystal's electrons nearly fill whole bands, so the real one may well be a semiconductor.", "The ground state leaves out spin–orbit coupling, which is strong on Ru, and can change or remove the moments, and with them the order and any gap."]}, "run_times": {"this_property": ["r²SCAN single point with band energies, 9 runs (22 atoms, 7×7×7 k-mesh, spin-polarised): from 38 s (bands at 58 k-points) to 89 s (bands at 320 k-points) on 16 vCPUs (AMD EPYC), summing to 9.8 min.", "BoltzTraP2, band interpolation and Boltzmann transport, 4 runs (22 atoms, 11 bands): from 4 s (320 irreducible k-points) to 10 s (865 irreducible k-points) on 4 vCPUs (AMD EPYC), summing to 27 s.", "Together these used 2.6 vCPU-hours."]}}